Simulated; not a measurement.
{"formula": "RbMnSbSe3", "space_group": "Cmc2_1", "property": "orbital make-up of the electronic states", "method": {"name": "r²SCAN+rVV10, with Löwdin's projections of the states", "program": "our DFT code", "known_error": "In our tests on 61 crystals, our DFT code and VASP agreed within 0.05 eV on a centre and 1 point on a share nine times in ten, but another choice of orbitals often changes a share by 10 to 60% of itself, and typically moves a centre by 0.1 eV, or by 0.3 for an early metal's d and 0.7 for a metal's p."}, "notes": ["Our DFT code projects the states on free atoms' orbitals, made orthogonal by Löwdin's method, and our own script averages over energy, so counts and shares are approximate.", "A shell's centre is the mean energy of the middle 80% of its filled states, over all its element's atoms, and its marks are the means around their 10% and 90% points. Its count includes its share of the bonds, so a formally empty shell has one too.", "Energies are from the valence-band top, and states are counted down to −12 eV, or −17 for Rb 4p, Sb 5s, Sb 5p and Se 4p. A shell may have gaps between its marks, so its centre is a mean and needn't be a level. Weight in a distant band can pull a mark far out, and the centre too.", "The shares of the highest filled and the lowest empty state are means over any states that are degenerate with them. Those within 0.3 eV can differ, since a flatter band nearby can outweigh that state.", "The rest of the states lies in shells that aren't named, such as most elements' outer s, or in no orbital, as between the atoms. Most metals' empty p shells aren't projected on, so their neighbours' counts and shares take in part of that weight.", "These states are calculated without spin–orbit coupling, which would split Rb 4p, Sb 5p and Se 4p.", "The remaining notes are on the crystal's structure and ground state.", "Without a U, the gap in r²SCAN+rVV10 of a compound with moments on an open d shell can be several times too narrow.", "r²SCAN+rVV10 can choose the wrong magnetic order, or give one to a crystal that really has none."], "structure": {"cell": {"a": 4.158, "b": 14.998, "c": 11.157}, "sites": [["Rb", "4a", 0, 0.2402, 0], ["Mn", "4a", 0, 0.0424, 0.4971], ["Sb", "4a", 0, 0.4975, 0.7457], ["Se", "4a", 0, 0.1268, 0.6905], ["Se", "4a", 0, 0.129, 0.3051], ["Se", "4a", 0, 0.4432, 0.5169]], "relaxed_in": "r²SCAN+rVV10", "starting_structure": "a calculated one, made by putting other elements into a structure from the Materials Project or the Crystallography Open Database and relaxing it with the learned potential PET-OMat"}, "values": {"filled_shells": {"Rb 4p": {"electrons_per_atom": 6.0, "centre_eV": -11.23, "lower_mark_eV": -11.4, "upper_mark_eV": -11.2}, "Mn 3d": {"electrons_per_atom": 5.3, "centre_eV": -3.02, "lower_mark_eV": -4.1, "upper_mark_eV": -1.2}, "Sb 5s": {"electrons_per_atom": 1.9, "centre_eV": -8.42, "lower_mark_eV": -12.8, "upper_mark_eV": -1.1}, "Sb 5p": {"electrons_per_atom": 2.4, "centre_eV": null, "lower_mark_eV": null, "upper_mark_eV": -2.2}, "Se 4p": {"electrons_per_atom": 4.8, "centre_eV": -2.6, "lower_mark_eV": -4.9, "upper_mark_eV": -0.8}}, "shares_within_0.3_eV_of_the_valence_band_top_percent": {"Se 4p": 71, "Sb 5s": 15, "Sb 5p": 7, "Mn 3d": 4, "the rest": 3}, "shares_within_0.3_eV_of_the_conduction_band_bottom_percent": {"Sb 5p": 53, "Se 4p": 21, "Mn 3d": 11, "Sb 5s": 3, "the rest": 12}, "shares_of_the_highest_filled_state_percent": {"Se 4p": 69, "Sb 5s": 15, "Sb 5p": 10, "Mn 3d": 3, "the rest": 2}, "shares_of_the_lowest_empty_state_percent": {"Sb 5p": 54, "Se 4p": 18, "Mn 3d": 8, "Sb 5s": 2, "the rest": 17}}, "ground_state": {"method": "r²SCAN+rVV10", "program": "our DFT code", "energy_above_hull_meV_per_atom": 41, "magnetic_order": "antiferromagnetic"}, "notes_on_the_results": {"notes": ["Part of Sb 5p lies far down, among the s bands, which pull its lower mark down to −11.1 eV, and can pull its centre too, which comes out at −4.43 eV, so neither is given as a value.", "The highest energy at which Rb 4p holds most of the states is −11.10 eV, and the next band begins 1.20 eV above that."]}, "run_times": {"this_property": ["Our DFT code, r²SCAN+rVV10 single point with density of states (24 atoms, 48 k-points, 280-point k-mesh for the density of states, spin-polarised): 6.1 min on 16 vCPUs (Intel Xeon)."]}}